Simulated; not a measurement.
{"formula": "AsOF", "space_group": "Cc", "property": "phonon spectrum", "method": {"name": "harmonic phonons by finite displacements in r²SCAN+rVV10", "program": "The DFT code for the forces and phonopy 4.13 for the interpolation, with our own scripts for the force constants and sums", "known_error": "In our tests of r²SCAN on insulators without moments, the highest optical frequency at Γ, without any longitudinal shift, was typically 1.3% from the measured one (91 crystals) and the entropy at 298 K 1.2% (62), with nine in ten within about 6 and 4%, but one soft polar mode was 30% too low."}, "notes": ["The force constants are from frozen waves at 6 distinct wavevectors, on a superlattice that is at least 9 Å across.", "The LO–TO splitting is from Born charges and ε∞ found by perturbation theory with r²SCAN.", "The optical frequencies at Γ are without the shift of the longitudinal modes.", "The sums over the modes are given whether or not the crystal survives to each temperature, and leave out anharmonicity and thermal expansion.", "An instability between the calculated wavevectors could be missed, as could a weak one to a uniform strain.", "The Debye temperature is that of a Debye spectrum with the same mean frequency, and can lie far from the usual one, which rests on the sound waves.", "The dispersion's lines are in the reciprocal axes of the conventional cell, and run from Γ up to the wave that doubles the primitive cell. A point with * is interpolated, which is least sure for the lowest branches, and can make a real mode imaginary. At ζ = 0 the longitudinal modes have their shift for that direction. On a superlattice under 10 Å across, a low mode with * can be off by half or more, as one was in our test of HfVGe. Here the interpolation may well make the lowest modes too soft.", "Wavevectors q are in the reciprocal axes of the conventional cell. After ≡ comes the shortest equivalent one.", "The remaining notes are on the crystal's structure and ground state.", "The gap in r²SCAN+rVV10 is typically 20 to 30% too narrow, by our tests."], "caution": "Some of these results are doubtful; see the notes after them.", "structure": {"cell": {"a": 4.548, "b": 9.196, "c": 4.556, "beta": 94}, "sites": [["As", "4a", 0, 0.1186, 0], ["O", "4a", 0.0351, 0.0651, 0.374], ["F", "4a", 0.1078, 0.3839, 0.4615]], "relaxed_in": "r²SCAN+rVV10", "starting_structure": "a calculated one from the Alexandria database"}, "values": {"has_imaginary_modes": false, "highest_frequency_cm-1": 842, "optical_frequencies_at_gamma_cm-1": [62, 94, 113, 173, 213, 218, 277, 313, 363, 480, 519, 552, 584, 636, 794], "highest_longitudinal_frequency_at_gamma_cm-1": 842, "frequencies_at_zone_boundary_cm-1": {"q = (1, 0, 0) ≡ (0, 1, 0)": [23, 42, 48, 70, 99, 120, 172, 210, 219, 273, 313, 365, 490, 530, 564, 602, 637, 836], "q = (1/2, 1/2, 0)": [28, 46, 74, 87, 99, 108, 175, 215, 217, 276, 316, 375, 488, 548, 599, 632, 636, 805], "q = (0, 0, 1/2)": [30, 30, 74, 74, 115, 115, 199, 199, 243, 243, 344, 344, 511, 511, 545, 545, 799, 799], "q = (1, 0, 1/2) ≡ (0, 1, 1/2)": [37, 37, 71, 71, 110, 110, 194, 194, 242, 242, 345, 345, 519, 519, 546, 546, 782, 782], "q = (1/2, 1/2, 1/2)": [65, 71, 80, 85, 100, 108, 190, 198, 242, 245, 349, 356, 513, 520, 578, 582, 776, 780]}, "dispersion_cm-1": {"(ζ, 0, 0)": {"ζ = 0": [0, 0, 0, 62, 94, 116, 173, 213, 220, 277, 313, 369, 486, 519, 584, 636, 655, 794], "ζ = 1/4*": [13, 24, 69, 83, 88, 108, 175, 215, 220, 277, 314, 372, 487, 534, 589, 636, 652, 795], "ζ = 1/2*": [29, 48, 79, 81, 99, 109, 175, 215, 218, 276, 316, 375, 489, 548, 600, 629, 640, 803], "ζ = 3/4*": [37, 63, 68, 72, 91, 106, 173, 211, 215, 274, 315, 371, 490, 543, 593, 602, 638, 823], "ζ = 1": [23, 42, 48, 70, 99, 120, 172, 210, 219, 273, 313, 365, 490, 530, 564, 602, 637, 836]}, "(0, ζ, 0)": {"ζ = 0": [0, 0, 0, 65, 96, 113, 173, 218, 221, 281, 313, 363, 480, 538, 552, 604, 636, 842], "ζ = 1/4*": [3, 15, 24, 64, 95, 115, 173, 218, 221, 280, 313, 364, 482, 536, 554, 604, 636, 841], "ζ = 1/2*": [11, 28, 44, 62, 95, 119, 172, 215, 220, 277, 313, 364, 485, 533, 559, 603, 637, 839], "ζ = 3/4*": [19, 38, 51, 65, 98, 120, 172, 212, 219, 274, 313, 365, 489, 531, 563, 603, 637, 837], "ζ = 1": [23, 42, 48, 70, 99, 120, 172, 210, 219, 273, 313, 365, 490, 530, 564, 602, 637, 836]}, "(0, 0, ζ)": {"ζ = 0": [0, 0, 0, 62, 94, 113, 178, 213, 233, 277, 313, 363, 489, 519, 552, 584, 794, 805], "ζ = 1/8*": [10, 22, 35, 57, 99, 114, 182, 211, 229, 275, 317, 362, 491, 520, 551, 578, 795, 805], "ζ = 1/4*": [18, 40, 50, 62, 107, 115, 193, 205, 221, 269, 325, 358, 495, 520, 549, 564, 796, 803], "ζ = 3/8*": [25, 37, 62, 76, 112, 115, 200, 201, 224, 259, 335, 352, 502, 518, 546, 551, 798, 801], "ζ = 1/2": [30, 30, 74, 74, 115, 115, 199, 199, 243, 243, 344, 344, 511, 511, 545, 545, 799, 799]}}, "density_of_states": {"bin_width_cm-1": 50, "percent_of_modes": [7, 19, 7, 7, 10, 5, 6, 5, 0, 4, 8, 9, 2, 1, 2, 4, 3]}, "mean_frequency_cm-1": 318, "mean_frequency_by_element_cm-1": {"As": 227, "O": 461, "F": 265}, "debye_temperature_of_the_mean_frequency_K": 610, "widest_gap_cm-1": 105, "branch_groups": [{"branches": 6, "range_cm-1": [0, 120], "kinetic_energy_percent": {"As": 46, "F": 40, "O": 15}}, {"branches": 4, "range_cm-1": [172, 281], "kinetic_energy_percent": {"As": 43, "F": 38, "O": 19}}, {"branches": 2, "range_cm-1": [313, 375], "kinetic_energy_percent": {"O": 53, "F": 26, "As": 22}}, {"branches": 6, "range_cm-1": [480, 842], "kinetic_energy_percent": {"O": 55, "F": 26, "As": 18}}], "zero_point_energy_meV_per_atom": 59.1, "vibrational_free_energy_meV_per_atom": {"50 K": 58, "100 K": 54, "200 K": 39, "298 K": 15, "600 K": -95, "1000 K": -297}, "vibrational_entropy_J_per_K_mol_atoms": {"50 K": 4.5, "100 K": 10.3, "200 K": 19.7, "298 K": 26.9, "600 K": 42.1, "1000 K": 54.3}, "isochoric_heat_capacity_J_per_K_mol_atoms": {"50 K": 6.2, "100 K": 10.7, "200 K": 16.4, "298 K": 19.7, "600 K": 23.2, "1000 K": 24.3}, "isochoric_specific_heat_at_298_K_J_per_g_K": 0.537, "mean_on_site_force_constant_N_per_m": {"As": 399, "O": 257, "F": 125}, "rms_displacement_along_one_axis_at_298_K_Å": null, "rms_displacement_along_one_axis_at_0_K_Å": null, "rms_displacement_by_axis_at_298_K_Å": null}, "ground_state": {"method": "r²SCAN+rVV10", "program": "dft", "energy_above_hull_meV_per_atom": 0, "magnetic_order": "none"}, "notes_on_the_results": {"notes": ["No mode is imaginary at the wavevectors that were calculated. Between them the interpolation dips to 24i cm⁻¹ in a few modes, which is probably its own error. Calculated directly at q = (1/6, 1/6, 1/6), where it gave 23i, the lowest mode is 28 cm⁻¹.", "The zone's boundary is listed only where a wave doubles the cell. The softest mode there has 68% of its kinetic energy on As, 18% on F and 14% on O, and moves the atoms mostly along a.", "The displacements are unsettled and may be far off, and the sums at 50 to 200 K are less sure than the rest, since they rest on the longest waves, which the interpolation makes too soft.", "The remaining notes are on the crystal's structure and ground state.", "Learned potentials relaxed some other structures of this formula and put them higher, and DFT didn't calculate them, so one may still be lower."]}, "run_times": {"this_property": ["r²SCAN+rVV10 single point, 83 runs: from 8 s (6 atoms, 128 k-points) to 26 s (12 atoms, 64 k-points) on 4 vCPUs (AMD EPYC), summing to 21 min.", "r²SCAN+rVV10 single point, 18 runs (36 atoms, 20 k-points): 12 to 29 s each on 16 vCPUs, summing to 5.0 min.", "r²SCAN DFPT permittivity and Born charges with their ground state (6 atoms, 90 k-points, further k-points of its own for the field's response): 24 s on 4 vCPUs (AMD EPYC).", "phonopy, phonon spectrum and thermal properties from given force constants (6 atoms): 3 s on 4 vCPUs (AMD EPYC).", "phonopy, phonon density of states from given force constants (6 atoms): 2 s on 4 vCPUs (AMD EPYC).", "phonopy, phonon dispersion from given force constants (6 atoms): 1 s on 4 vCPUs (AMD EPYC).", "Together these used 2.8 vCPU-hours."]}}